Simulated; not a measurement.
{"formula": "Mn2VO9", "space_group": "P2_1", "property": "relaxed structure and formation energy", "method": {"name": "r²SCAN+U+rVV10 (U = 1.7 eV on Mn and 1 eV on V)", "program": "dft", "known_error": "On oxides and halides with a U in our tests, it missed measured formation enthalpies by 0.03 eV per atom and volumes by 2% on average. Its competing phases and elements may have used any of our builds. Put on one zero, their energies agreed within 0.13 meV per atom in nine of ten, but about one magnetic run in fifty ended in another state."}, "notes": ["DFT took every step of the relaxation. No distortion of lower symmetry was looked for, except any that an order of spins or orbitals brings, so the crystal may be unstable against one.", "The hull is built from a list of measured and predicted phases of these elements, in the same method. Most of those were relaxed by a learned potential and then loosely by DFT, which in a few left the potential's cell as it was.", "The energies of the metals with a U, and of O₂, F₂ and Cl₂, each have a shift that is fitted to measured formation enthalpies.", "A label such as Mn1 counts that element's sites, in the structure's order.", "The formation energy is relative to Mn's fitted energy, V's fitted energy and O₂'s fitted energy.", "Its gap is called direct or indirect in the zone of the magnetic cell, which is twice as large as the crystal's primitive cell and folds its bands.", "In our tests on oxides, the gap in r²SCAN with a U missed measured ones by 0.5 eV on average, and was about as often too wide as too narrow.", "r²SCAN+U+rVV10 can choose the wrong magnetic order, or give one to a crystal that really has none.", "With a U, an order of the d orbitals can distort a crystal far more than it really does."], "caution": "Some of these results are doubtful; see the notes after them.", "structure": {"cell": {"a": 5.194, "b": 8.886, "c": 7.492, "beta": 109.95}, "sites": [["Mn", "2a", 0.0064, 0, 0.4797], ["Mn", "2a", 0.2721, 0.1694, 0.0672], ["V", "2a", 0.3717, 0.5878, 0.2349], ["O", "2a", 0.0329, 0.6626, 0.6038], ["O", "2a", 0.0634, 0.6218, 0.0304], ["O", "2a", 0.1084, 0.3826, 0.6831], ["O", "2a", 0.1464, 0.4839, 0.3619], ["O", "2a", 0.3048, 0.3461, 0.0898], ["O", "2a", 0.3338, 0.9666, 0.5862], ["O", "2a", 0.4022, 0.1071, 0.9018], ["O", "2a", 0.4026, 0.0767, 0.2533], ["O", "2a", 0.4153, 0.7387, 0.3489]], "relaxed_in": "r²SCAN+U+rVV10 (U = 1.7 eV on Mn and 1 eV on V)", "before_relaxation": {"source": "a guess, made by putting other elements into another crystal's structure, and relaxing or resizing it with learned potentials", "space_group": "Cmc2_1", "cell": {"a": 5.293, "b": 14.769, "c": 9.085}, "sites": [["Mn", "4a", 0, 0.0108, 0], ["Mn", "4a", 0, 0.2718, 0.3548], ["V", "4a", 0, 0.379, 0.9211], ["O", "4a", 0, 0.0534, 0.8419], ["O", "4a", 0, 0.087, 0.1209], ["O", "4a", 0, 0.2908, 0.1827], ["O", "4a", 0, 0.3609, 0.4496], ["O", "4a", 0, 0.4274, 0.7657], ["O", "8b", 0.2463, 0.2881, 0.9007], ["O", "8b", 0.2466, 0.4454, 0.0254]]}}, "values": {"formation_energy_eV_per_atom": -1.178, "energy_above_hull_meV_per_atom": 409, "band_gap_eV": 0.86, "gap_is_direct": false, "least_direct_gap_eV": 0.91, "density_g_per_cm3": 3.11, "volume_Å3_per_atom": 13.54, "magnetic_order": "antiferromagnetic", "kind_of_order_is_decided_in_this_method": true, "net_moment_μB_per_formula_unit": 0.0, "dimensions_of_bonding": 2, "is_polar": true, "nearest_neighbours_Å": {"Mn–O": 1.56, "V–O": 1.56}, "neighbours": {"Mn1": "4 O (2 at 1.56 and 2 at 1.64 Å) [MnO₄ tetrahedron]", "Mn2": "4 O at 1.56 to 1.70 Å [MnO₄ tetrahedron, angles 102 to 115°]", "V": "6 O (1 at 1.56, 4 at 1.81 to 1.97 and 1 at 2.38 Å) [VO₆ octahedron, uneven bonds, angles 77 to 104°]", "O1, O3 and O8": "1 Mn at 1.56 Å", "O2, O4, O6 and O7": "1 Mn at 1.64 to 1.70 Å and 1 V at 1.81 to 1.97 Å (Mn–O–V 132 to 160°)", "O5": "1 Mn at 1.58 Å and 1 V at 2.38 Å (Mn–O–V 160°)", "O9": "1 V at 1.56 Å"}, "shortest_distances_of_other_pairs_Å": {"Mn–V": 3.3}, "lowest_mixture_of_other_formulas": [{"formula": "MnO2", "space_group": "P4_2/mnm", "share_of_atoms": 0.5, "formation_energy_eV_per_atom": -1.849, "structure_is_from": "the Materials Project"}, {"formula": "V2O5", "space_group": "P4/n", "share_of_atoms": 0.292, "formation_energy_eV_per_atom": -2.272, "structure_is_from": "our own calculations"}, {"formula": "O2", "share_of_atoms": 0.208}], "energy_above_that_mixture_meV_per_atom": 409}, "notes_on_the_results": {"notes": ["The crystal's relaxation began in space group Cmc2_1 with 24 atoms in the primitive cell, and didn't keep that symmetry.", "Through its 4 O, Mn1 shares corners with 2 V. Through its 4 O, Mn2 shares corners with 3 V. Through its 6 O, V shares corners with 5 Mn.", "The strongest bonds, judged by their lengths, form layers, and the shortest contact between those is O–O at 2.81 Å.", "Started from a learned potential's guess instead, DFT relaxes the crystal into another form, which isn't clearly lower.", "The V₂O₅ in the mixture lies 12 meV per atom below a measured form, which is in space group Pmmn (COD 2020756).", "Another structure of this formula, one built by analogy with a form of VRe₂O₉, in space group Cmc2_1, lies 1 meV per atom above the crystal, which counts as a tie, and has nearly the same volume.", "Occupations of the d shells' natural orbitals, out of 1 for each spin, with U = 1.7 eV on Mn and 1 eV on V: Mn1, majority 0.56, 0.53, 0.52, 0.51, 0.48 and minority 0.52 × 3, 0.50, 0.48; Mn2, majority 0.94, 0.58, 0.53, 0.52, 0.45 and minority 0.47, 0.45, 0.43, 0.41, 0.34; V, majority 0.40, 0.33 × 2, 0.31, 0.24 and minority 0.40, 0.34, 0.32, 0.30, 0.23.", "The electrons with a U may settle in several states, and this is the lowest that a search found in this cell. The orbitals with a U have less symmetry than the starting structure, and the atoms were free to follow."]}, "run_times": {"relaxation_and_ground_state": ["The learned potential PET-OMat, first guess at the structure, which DFT may not use (24 atoms): 14 s on 4 vCPUs (AMD EPYC).", "r²SCAN+U+rVV10 single point, 62 runs: from 8 s (24 atoms, 60 k-points, light settings) to 89 s (48 atoms, 36 k-points, spin-polarised, light settings) on 16 vCPUs, summing to 28 min.", "r²SCAN+U+rVV10 single point, 2 runs (24 atoms, 72 k-points, light settings): 14 to 16 s each on 4 vCPUs (AMD EPYC).", "r²SCAN+U+rVV10 search for the lowest filling of the orbitals, 3 runs (24 atoms, spin-polarised, light settings): from 1.8 min (12 k-points) to 2.7 min (6 k-points) on 4 vCPUs (AMD EPYC), summing to 6.9 min.", "r²SCAN+U+rVV10 search for the lowest filling of the orbitals, 2 runs (48 atoms, 6 k-points, spin-polarised, light settings): 39 to 56 s each on 16 vCPUs (AMD EPYC).", "r²SCAN+U+rVV10 relaxation, 26 runs: from 22 s (24 atoms, 72 k-points, spin-polarised, 2 steps) to 3.3 min (48 atoms, 30 k-points, spin-polarised, 10 steps) on 16 vCPUs, summing to 29 min.", "r²SCAN+U+rVV10 single point with band energies, 2 runs (48 atoms, 60 k-points, spin-polarised): 2.0 min (bands at 48 k-points) and 2.3 min (bands at 99 k-points) on 16 vCPUs (AMD EPYC).", "Together these used 17 vCPU-hours."]}}